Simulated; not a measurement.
{"formula": "CaY2Se4", "space_group": "P2/m", "property": "band gap", "method": {"name": "HSE06, without phonons or spin–orbit coupling, but for the values that name the coupling", "program": "dft", "known_error": "In our tests on 150 semiconductors to which it gave 1 to 4 eV, HSE06 missed the measured gap by 0.3 eV on average, and was up to about 1 eV too narrow in ionic ones."}, "notes": ["The change that spin–orbit coupling makes to the gap is from HSE06 made self-consistent with it.", "In our tests on 16 gaps under 4 eV, HSE06 with the coupling was 0.2 eV narrower than measured on average, and it can be 1 eV narrower in an ionic crystal."], "caution": "The crystal's structure or ground state is in some doubt; see the notes after the results.", "values": {"band_gap_eV": 1.93, "gap_type": "direct", "valence_top_at": "Γ", "conduction_bottom_at": "Γ", "least_direct_gap_eV": 1.93, "band_gap_with_spin_orbit_eV": 1.8, "least_direct_gap_with_spin_orbit_eV": 1.8}, "structure": {"cell": {"a": 7.016, "b": 4.116, "c": 7.132, "beta": 108.1}, "sites": [["Ca", "1a", 0, 0, 0], ["Y", "1f", 0, 0.5, 0.5], ["Y", "1g", 0.5, 0, 0.5], ["Se", "2m", 0.2419, 0, 0.7342], ["Se", "2n", 0.258, 0.5, 0.2563]], "relaxed_in": "r²SCAN+rVV10", "starting_structure": "a calculated one, made by putting other elements into a structure from the Materials Project or the Crystallography Open Database and relaxing it with the learned potential PET-OMat"}, "ground_state": {"method": "r²SCAN+rVV10", "program": "dft", "energy_above_hull_meV_per_atom": 17, "band_gap_eV": 1.47, "magnetic_order": "none"}, "notes_on_the_results": {"notes": ["The remaining notes are on the crystal's structure and ground state.", "The crystal lies 17 meV per atom above another structure of this formula, one built by analogy with a form of CaY₂S₄, in space group Pnma."]}, "run_times": {"this_property": ["HSE06 single point with band energies, 2 runs (7 atoms, bands at 3 k-points): 13 s (48 k-points) and 16 s (80 k-points) on 16 vCPUs (AMD EPYC).", "r²SCAN+SOC single point with band energies (7 atoms, 32 k-points, with a search for the band edges over many further k-points): 10 s on 16 vCPUs (AMD EPYC).", "HSE06+SOC single point (7 atoms, 48 k-points): 68 s on 16 vCPUs (AMD EPYC).", "r²SCAN single point, 2 runs (7 atoms): 7 s (54 k-points) and 14 s (210 k-points) on 4 vCPUs (AMD EPYC).", "r²SCAN single point with band energies, 2 runs (7 atoms, 54 k-points): 8 s (bands at 5 k-points) and 20 s (bands at 114 k-points) on 4 vCPUs (AMD EPYC).", "Together these used 32 vCPU-minutes."]}}